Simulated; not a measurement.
{"formula": "Tl2WI2Cl4", "space_group": "C2/m", "property": "effective masses", "method": {"name": "r²SCAN+U+rVV10 without spin–orbit coupling or phonons, as the bare bands' conductivity masses, averaged over each edge's carriers at 300 K", "program": "The DFT code and BoltzTraP2 26.3.1", "known_error": "We have no test on magnets, whose masses depend strongly on the functional and the U."}, "notes": ["A carrier's mass is the harmonic mean over directions.", "The distance to the next band is the least at one k-point, among the states within 0.1 eV of the edge.", "Spin–orbit coupling on its heavy atoms can change the masses markedly.", "The moments are held in their order, which a real crystal may have lost at 300 K. Another order, even of nearly the same energy, can halve or double a heavy mass.", "Values are capped at 50 mₑ. A heavier mass is only rough, and the interpolation's noise can make it far too light.", "These masses can depend strongly on the U, and with the same U two codes differed by a quarter in one of our tests. Real carriers in such a crystal may hop as small polarons, which are left out.", "The remaining notes are on the crystal's structure and ground state.", "The magnetic orders were compared without spin–orbit coupling, which is strong on W, and can change which is lowest.", "r²SCAN+U+rVV10 can choose the wrong magnetic order, or give one to a crystal that really has none."], "caution": "The crystal's structure or ground state is in some doubt; see the notes after the results.", "structure": {"cell": {"a": 13.191, "b": 7.012, "c": 7.106, "beta": 123.25}, "sites": [["Tl", "4i", 0.2478, 0, 0.7961], ["W", "2a", 0, 0, 0], ["I", "4i", 0.2515, 0, 0.3045], ["Cl", "8j", 0.0209, 0.2392, 0.7862]], "relaxed_in": "r²SCAN+U+rVV10 (U = 3 eV on W)", "starting_structure": "a calculated one from the Alexandria database"}, "values": {"electron_mass_mₑ": 2.3, "electron_masses_by_direction_mₑ": {"along b": 1.3, "along c": 1.9, "normal to the bc plane": "over 50"}, "electron_density_of_states_mass_mₑ": 2.8, "effective_density_of_conduction_states_at_300_K_per_cm3": 1.2e+20, "distance_to_the_next_conduction_band_of_its_spin_eV": 0.96, "hole_mass_mₑ": 1.1, "hole_masses_by_direction_mₑ": {"at 2° from c": 0.43, "along b": 4.0, "at 2° from the normal to the bc plane": 12}, "hole_density_of_states_mass_mₑ": 2.1, "effective_density_of_valence_states_at_300_K_per_cm3": 7.8e+19, "distance_to_the_next_valence_band_of_its_spin_eV": 0.03}, "ground_state": {"method": "r²SCAN+U+rVV10", "program": "dft", "energy_above_hull_meV_per_atom": 10, "magnetic_order": "antiferromagnetic"}, "notes_on_the_results": {"notes": ["Electrons: 1.29 mₑ along b, 1.85 along c and 170 normal to the bc plane, with a harmonic mean of 2.27. Their density-of-states mass, with all bands and valleys, is 2.83 mₑ. At the edge's own wavevector, the next band of its spin lies 0.96 eV higher. Among the states within 0.1 eV of the edge, that vertical distance is no smaller.", "The magnetic cell is twice as large as the crystal's primitive cell. That folds the bands, so the next band can be the same one, brought from another wavevector.", "The remaining notes are on the crystal's structure and ground state.", "The gap in r²SCAN+U+rVV10 may be too narrow, but a U on Mo or W can also open a gap in a crystal that is really a metal."]}, "run_times": {"this_property": ["r²SCAN+U+rVV10 single point with band energies, 6 runs (18 atoms, 72 k-points, spin-polarised): from 30 s (bands at 33 k-points) to 3.0 min (bands at 320 k-points) on 16 vCPUs (Intel Xeon), summing to 10 min.", "BoltzTraP2, band interpolation and Boltzmann transport (18 atoms, 10 bands, 757 irreducible k-points): 21 s on 4 vCPUs (AMD EPYC).", "Together these used 2.8 vCPU-hours."]}}